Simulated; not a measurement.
{"formula": "Fe4NiPt3", "space_group": "C2/m", "property": "magnetic moments under pressure", "method": {"name": "r²SCAN, from cells of slightly less and more volume with the shape and atoms relaxed, at 0 K", "program": "dft", "known_error": "In our tests of r²SCAN on three strongly magnetic metals, the net moment's fall with pressure was within 12% of the measured one in two of them, but three times too small in YFe₂, and in 29 crystals whose d ln m/d ln V was 1 or more, another meta-GGA found no magnetic order in half, and typically differed by a factor of two in the rest."}, "notes": ["The values leave out spin–orbit coupling.", "The remaining notes are on the crystal's structure and ground state.", "r²SCAN puts the magnetic metals Cr, Fe and Co too low in energy beside many of their compounds, so one that has been made can seem unstable, most of all where that element is among its competing phases.", "r²SCAN can give a metal moments that are too large, or that the real one lacks, and can choose the wrong order."], "structure": {"cell": {"a": 8.32, "b": 3.8, "c": 7.551, "beta": 117.05}, "sites": [["Fe", "4i", 0.2486, 0, 0.3643], ["Fe", "4i", 0.2491, 0, 0.8832], ["Ni", "2a", 0, 0, 0], ["Pt", "2c", 0, 0, 0.5], ["Pt", "4i", 0.4945, 0, 0.7576]], "relaxed_in": "r²SCAN", "starting_structure": "a calculated one from the Alexandria database"}, "values": {"log_moment_slope_with_log_volume": 0.43, "hydrostatic_bulk_modulus_GPa": 209}, "ground_state": {"method": "r²SCAN", "program": "dft", "energy_above_hull_meV_per_atom": 8, "magnetic_order": "ferromagnetic"}, "notes_on_the_results": {"notes": ["With 2% less and more volume (steps of 0.02 in ln V), and the shape and atoms relaxed, in the same magnetic order, the pressure changes by +4.36 and −4.00 GPa, which is a bulk modulus of 209 GPa. Each 1% of volume changes a by 0.31%, b by 0.36% and c by 0.34%, and the angles too.", "The integral of the spin density's size, which is 1.98 μB per atom, changes by −0.91% when squeezed and by +0.82% when stretched, so d ln m/d ln V is 0.43. The net moment changes by −0.119 and +0.101 μB per formula unit."]}, "run_times": {"this_property": ["r²SCAN relaxation in a fixed cell, 7 runs (8 atoms, 882 k-points, spin-polarised): from 29 s (2 steps) to 64 s (4 steps) on 16 vCPUs (AMD EPYC), summing to 5.0 min."]}}